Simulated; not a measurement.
{"material": "amorphous SiO₂/largely crystalline HfO₂ with an oxide layer of 75% Ta and 25% Pm", "family": "dipole layers between amorphous silica and largely crystalline hafnia", "design": {"dopant": "Pm", "codopant": "Ta", "share": 75}, "added_cations_1e14_per_cm2": {"Pm": 1.81, "Ta": 5.44}, "method": "Learned potentials made this structure. NEP89 quenched the two films, and PET-MAD relaxed them, and then, with every mass set to 25 u, melted the middle of the stack at 5000 K, held it at 3200 K for 4.5 ps, cooled it to 1400 K in 9 ps and then to 100 K, and relaxed it. r²SCAN in our DFT code at 500 eV (PAW, Γ point, dipole correction) then relaxed it for up to 12 steps, towards 0.12 eV/Å. Atoms tagged 0 stayed where the potentials put them, and those tagged 2 moved as one body. The undoped stacks' and crystalline oxides' values were calculated beforehand in our DFT code, with the same PAW files. A threshold shift is the vacuum step of a blank, which is the same stack with a layer of HfO₂, less this stack's. The learned potential is poor for open 4f shells, so it melted La in place of Pm, and only the DFT relaxation tells the two apart. There Pm is trivalent, with its 4f electrons held in the core, so their levels are left out of the gap.", "check_against_measurements": "This method missed its check: for six elements, differences between mean shifts were 0.32 V off, where 0.25 was allowed and predicting no change gives 0.44. That supports a large change's direction, and not its size. The other quantities are unchecked. No measured shift was compared for Pm.", "limits": "There is no silicon channel, gate metal or fixed charge, and the layer was put at the interface by hand. The potentials have no explicit long-range electrostatics. PET-MAD's energies favour large dipoles more than r²SCAN's do, so it probably exaggerates differences between layers. The slab's free faces can set its gap. The melt's height is fixed by an assumed volume for each oxide, which the added thickness mostly repeats.", "note": "This is one small glass. Its step scatters from glass to glass by 0.6 to 1.2 V, depending on the layer, so only the mean of many is a prediction. A state's shares are as our DFT code divides it among the atoms, and another division would give other shares.", "caution": "Some of these results are doubtful; see the notes after them.", "zero_of_the_shifts": "The blank only adds HfO₂ to HfO₂, which should shift nothing, yet its vacuum step lies 0.26 ± 0.05 V from that of the stack with no layer, for an unknown cause. So the zero of these shifts is unsure by about that much, and those from the blank were mostly more negative than the measured ones. This layer's mean shift is negative from the blank and positive from the stack with no layer, so the calculation doesn't show which way it moves a threshold.", "threshold_shift_of_all_cells_V": {"mean": -0.23, "standard_error": 0.068, "cells": 128, "mean_from_the_stack_with_no_layer": 0.035}, "r2SCAN": {"vacuum_step_hafnia_less_silica_eV": -1.368, "slab_gap_eV": 4.138, "highest_filled_state_shares": {"Si": 0.01, "O": 0.95, "Hf": 0.02, "Ta": 0.01, "Pm": 0.01}, "lowest_empty_state_shares": {"Si": 0.0, "O": 0.35, "Hf": 0.12, "Ta": 0.52, "Pm": 0.0}, "threshold_shift_V": -0.714, "largest_force_left_eV_per_angstrom": 0.074, "dopants": {"Pm": {"effective_coordination_number": 6.31, "oxygen_bond_angstrom": 2.403, "share_of_its_oxygens_on_Si": 0.43, "share_of_its_oxygens_on_Hf": 0.71}, "Ta": {"effective_coordination_number": 4.75, "oxygen_bond_angstrom": 1.917, "share_of_its_oxygens_on_Si": 0.2, "share_of_its_oxygens_on_Hf": 0.64}}, "Si_O_Si_bridges": 43, "oxygens_on_one_Si": 10, "O_O_bonds": 0}, "structure_from_the_learned_potentials": {"cell_angstrom": [10.5, 10.5, 30.0], "elements": "Si Si Si O O Si O Si O O O O O Si O Si O Si O O O Si O O Si O O O O O Si Si Si O Si Si O Si O O O O Si O Si O O O O O Si Si O O O Si Si O O O Si O O Si O O O O O O O O Hf O O O Hf O O O O O O O O O O O Hf Hf O O O O Hf O Hf Hf Hf Hf Hf O O O O Hf O Hf O Hf Hf O O O O Hf O O Hf O Hf Hf Hf O O Hf Hf O Hf Hf O O O O Hf O O O O O O O O O Ta O O O O O Pm O O O Ta Ta O Ta Ta O O O O Pm O O O Ta O O", "tags": "10000010011110101010001000001111110011000001101000111111111011110110100012221221221222211111122111212121121212221121112221122111221221211122122111111111111111111111111111", "positions_angstrom": [[4.994, 7.062, 11.96], [4.351, 6.326, 9.027], [2.448, 8.462, 8.178], [2.838, 4.144, 6.338], [7.627, 9.33, 5.48], [5.653, 1.527, 7.927], [5.202, 0.668, 9.214], [7.677, 0.293, 6.175], [6.146, 0.677, 6.608], [10.281, 4.601, 13.453], [5.755, 9.011, 15.416], [4.043, 6.673, 10.633], [5.955, 8.393, 11.897], [7.079, 5.138, 6.28], [7.922, 9.946, 11.332], [1.261, 4.443, 6.588], [2.377, 4.074, 10.489], [0.442, 7.311, 6.529], [3.53, 9.975, 11.152], [1.574, 8.473, 6.795], [0.241, 3.421, 5.787], [9.214, 2.897, 6.103], [8.154, 4.27, 11.866], [8.537, 1.519, 5.444], [8.112, 7.9, 6.11], [5.745, 7.101, 8.868], [7.882, 7.853, 7.731], [10.353, 6.924, 7.98], [10.368, 3.7, 10.716], [0.082, 10.442, 11.605], [0.151, 7.474, 9.478], [9.324, 10.086, 10.621], [7.629, 5.824, 11.71], [0.536, 6.107, 10.281], [7.291, 6.694, 8.72], [4.309, 4.074, 7.016], [8.412, 6.708, 12.776], [6.797, 9.67, 12.428], [3.362, 9.729, 8.526], [4.557, 2.524, 7.329], [8.149, 4.062, 5.719], [8.451, 0.153, 7.592], [8.473, 1.536, 8.461], [9.61, 8.602, 10.001], [3.74, 0.204, 9.763], [7.405, 5.312, 7.872], [1.509, 8.357, 9.501], [3.285, 7.091, 8.092], [7.002, 2.208, 8.531], [9.685, 7.836, 5.676], [4.935, 1.665, 13.038], [9.651, 3.753, 12.169], [7.925, 6.384, 10.178], [8.201, 9.615, 16.562], [9.77, 2.248, 12.931], [0.499, 1.146, 12.632], [2.842, 2.605, 11.056], [9.206, 0.982, 9.789], [1.685, 2.06, 12.055], [4.376, 4.826, 8.451], [7.368, 8.967, 15.341], [6.038, 5.807, 12.009], [0.484, 7.539, 13.363], [0.953, 4.572, 9.848], [0.984, 4.418, 8.208], [2.897, 1.62, 9.775], [4.275, 2.615, 11.866], [9.368, 2.627, 7.701], [7.919, 7.367, 15.458], [7.318, 6.586, 5.546], [1.026, 5.926, 5.95], [5.529, 4.662, 6.091], [0.802, 9.792, 20.398], [3.734, 6.381, 22.734], [6.221, 1.135, 24.493], [3.734, 9.881, 22.735], [3.757, 4.371, 19.163], [6.263, 6.382, 22.536], [1.016, 6.377, 22.557], [5.016, 8.189, 20.893], [6.22, 4.633, 24.49], [3.421, 1.127, 24.554], [2.235, 4.766, 20.405], [8.661, 8.129, 24.556], [0.975, 4.628, 24.513], [6.221, 8.138, 24.486], [8.99, 2.874, 22.741], [3.959, 8.252, 17.252], [6.294, 9.922, 20.372], [6.271, 6.458, 20.37], [4.932, 10.072, 18.86], [10.236, 4.626, 20.905], [5.084, 4.414, 20.835], [6.263, 9.888, 22.532], [2.272, 6.378, 24.136], [7.706, 3.046, 18.752], [1.049, 6.482, 20.393], [2.427, 0.72, 15.279], [10.108, 1.126, 23.036], [6.357, 2.778, 20.3], [7.514, 9.879, 24.121], [8.351, 4.728, 15.209], [1.017, 9.879, 22.555], [5.219, 1.161, 20.946], [10.164, 2.85, 18.926], [2.272, 2.877, 24.136], [4.033, 7.34, 13.236], [10.105, 4.626, 23.039], [7.295, 8.121, 19.789], [7.513, 6.379, 24.123], [2.272, 9.878, 24.137], [8.99, 9.877, 22.739], [2.927, 9.257, 14.891], [10.345, 6.018, 18.725], [6.265, 2.877, 22.533], [0.972, 2.966, 20.449], [2.631, 6.582, 15.632], [4.238, 1.416, 16.54], [7.513, 2.876, 24.122], [3.421, 8.128, 24.553], [4.852, 4.631, 23.017], [9.693, 6.547, 14.291], [8.97, 4.574, 19.186], [1.018, 2.873, 22.554], [3.736, 2.88, 22.737], [8.812, 1.334, 18.138], [3.65, 8.261, 19.265], [0.19, 1.142, 20.971], [4.851, 8.132, 23.015], [4.853, 1.131, 23.016], [0.291, 4.64, 16.333], [0.977, 8.13, 24.513], [8.659, 4.626, 24.554], [4.663, 6.303, 19.135], [10.106, 8.129, 23.038], [4.963, 2.657, 18.749], [10.027, 10.206, 18.789], [2.139, 0.666, 17.306], [0.977, 1.13, 24.513], [8.663, 1.125, 24.555], [5.459, 6.38, 15.524], [8.991, 6.378, 22.744], [3.42, 4.63, 24.551], [7.589, 0.809, 19.809], [10.303, 3.309, 15.202], [7.543, 4.878, 20.522], [10.483, 7.162, 16.205], [3.717, 1.083, 13.874], [5.898, 0.514, 12.47], [7.644, 9.489, 13.822], [9.122, 8.106, 18.028], [2.629, 4.687, 17.597], [2.262, 8.048, 20.768], [1.446, 2.554, 15.02], [4.161, 7.874, 15.477], [3.553, 1.013, 18.478], [7.111, 1.374, 16.868], [5.812, 2.328, 16.1], [7.043, 5.63, 16.18], [9.534, 2.078, 16.326], [7.699, 5.908, 17.949], [5.856, 2.425, 14.206], [10.204, 8.09, 20.8], [2.153, 8.782, 12.603], [2.645, 2.385, 19.495], [2.594, 10.162, 19.556], [1.947, 7.21, 18.518], [1.473, 6.121, 16.974], [0.957, 0.264, 13.894], [5.961, 4.09, 16.652]]}, "structure_after_r2SCAN": {"cell_angstrom": [10.5, 10.5, 30.0], "elements": "Si Si Si O O Si O Si O O O O O Si O Si O Si O O O Si O O Si O O O O O Si Si Si O Si Si O Si O O O O Si O Si O O O O O Si Si O O O Si Si O O O Si O O Si O O O O O O O O Hf O O O Hf O O O O O O O O O O O Hf Hf O O O O Hf O Hf Hf Hf Hf Hf O O O O Hf O Hf O Hf Hf O O O O Hf O O Hf O Hf Hf Hf O O Hf Hf O Hf Hf O O O O Hf O O O O O O O O O Ta O O O O O Pm O O O Ta Ta O Ta Ta O O O O Pm O O O Ta O O", "tags": "10000010011110101010001000001111110011000001101000111111111011110110100012221221221222211111122111212121121212221121112221122111221221211122122111111111111111111111111111", "positions_angstrom": [[4.91, 7.109, 11.87], [4.351, 6.326, 9.027], [2.448, 8.462, 8.178], [2.838, 4.144, 6.338], [7.627, 9.33, 5.48], [5.653, 1.527, 7.927], [5.173, 0.699, 9.226], [7.677, 0.293, 6.175], [6.146, 0.677, 6.608], [10.127, 4.52, 13.178], [5.553, 8.968, 15.299], [3.966, 6.701, 10.576], [5.891, 8.421, 11.872], [7.079, 5.138, 6.28], [7.903, 9.923, 11.36], [1.261, 4.443, 6.588], [2.278, 4.069, 10.495], [0.442, 7.311, 6.529], [3.477, 9.986, 11.124], [1.574, 8.473, 6.795], [0.241, 3.421, 5.787], [9.214, 2.897, 6.103], [7.974, 4.205, 11.706], [8.537, 1.519, 5.444], [8.112, 7.9, 6.11], [5.745, 7.101, 8.868], [7.882, 7.853, 7.731], [10.353, 6.924, 7.98], [10.228, 3.636, 10.526], [0.09, 10.36, 11.452], [0.13, 7.457, 9.476], [9.258, 10.034, 10.563], [7.508, 5.793, 11.675], [0.46, 6.08, 10.277], [7.291, 6.694, 8.72], [4.309, 4.074, 7.016], [8.247, 6.615, 12.817], [6.737, 9.687, 12.431], [3.362, 9.729, 8.526], [4.557, 2.524, 7.329], [8.149, 4.062, 5.719], [8.451, 0.153, 7.592], [8.473, 1.536, 8.461], [9.54, 8.57, 9.927], [3.704, 0.221, 9.746], [7.405, 5.312, 7.872], [1.49, 8.338, 9.502], [3.285, 7.091, 8.092], [7.002, 2.208, 8.531], [9.685, 7.836, 5.676], [4.75, 1.608, 12.984], [9.471, 3.676, 11.944], [7.899, 6.397, 10.186], [7.99, 9.653, 16.557], [9.634, 2.173, 12.766], [0.398, 1.085, 12.482], [2.743, 2.583, 10.988], [9.148, 0.974, 9.804], [1.558, 2.042, 11.961], [4.376, 4.826, 8.451], [7.167, 8.952, 15.331], [5.912, 5.826, 11.926], [0.441, 7.385, 13.058], [0.88, 4.563, 9.818], [0.984, 4.418, 8.208], [2.807, 1.604, 9.704], [4.164, 2.57, 11.787], [9.368, 2.627, 7.701], [7.719, 7.378, 15.588], [7.318, 6.586, 5.546], [1.026, 5.926, 5.95], [5.529, 4.662, 6.091], [0.61, 9.541, 19.971], [3.508, 6.113, 22.282], [5.996, 0.866, 24.041], [3.509, 9.612, 22.283], [3.567, 4.163, 18.72], [6.038, 6.113, 22.084], [0.791, 6.109, 22.105], [4.874, 7.922, 20.462], [5.995, 4.364, 24.038], [3.196, 0.859, 24.101], [2.038, 4.536, 19.953], [8.436, 7.86, 24.104], [0.75, 4.359, 24.061], [5.996, 7.869, 24.034], [8.765, 2.606, 22.289], [3.784, 7.894, 16.974], [6.127, 9.668, 19.952], [6.156, 6.197, 19.858], [4.775, 9.788, 18.437], [10.038, 4.37, 20.47], [4.861, 4.114, 20.374], [6.038, 9.62, 22.08], [2.047, 6.11, 23.684], [7.497, 2.812, 18.314], [0.841, 6.218, 19.971], [2.261, 0.572, 15.129], [9.883, 0.857, 22.584], [6.191, 2.54, 19.892], [7.288, 9.611, 23.669], [8.023, 4.591, 15.076], [0.792, 9.611, 22.103], [4.965, 0.919, 20.463], [9.97, 2.605, 18.512], [2.047, 2.608, 23.684], [3.857, 7.415, 13.053], [9.88, 4.357, 22.587], [7.16, 7.938, 19.417], [7.288, 6.11, 23.671], [2.047, 9.61, 23.685], [8.765, 9.608, 22.287], [2.706, 9.126, 14.729], [10.131, 5.752, 18.271], [6.04, 2.609, 22.081], [0.78, 2.708, 19.997], [2.484, 6.414, 15.236], [3.975, 1.231, 16.275], [7.288, 2.607, 23.67], [3.196, 7.86, 24.1], [4.627, 4.362, 22.565], [9.738, 6.449, 14.119], [8.762, 4.306, 18.8], [0.792, 2.604, 22.102], [3.511, 2.611, 22.285], [8.55, 1.013, 17.668], [3.446, 8.027, 18.954], [-0.004, 0.885, 20.532], [4.626, 7.864, 22.563], [4.628, 0.862, 22.564], [0.065, 4.786, 15.674], [0.751, 7.861, 24.061], [8.434, 4.357, 24.102], [4.461, 6.058, 18.764], [9.881, 7.86, 22.586], [4.822, 2.406, 18.247], [9.857, 9.93, 18.403], [1.941, 0.346, 17.112], [0.752, 0.862, 24.061], [8.438, 0.856, 24.103], [5.346, 6.303, 15.02], [8.766, 6.109, 22.292], [3.194, 4.361, 24.099], [7.386, 0.604, 19.411], [10.151, 3.171, 14.848], [7.339, 4.531, 20.188], [10.389, 7.261, 15.947], [3.504, 0.879, 13.644], [5.881, 0.558, 12.497], [7.558, 9.447, 13.831], [8.971, 7.869, 17.774], [2.327, 4.52, 17.225], [2.086, 7.735, 20.444], [1.306, 2.466, 14.879], [4.014, 7.739, 15.171], [3.417, 0.745, 18.203], [6.86, 1.308, 16.419], [5.486, 2.379, 16.084], [6.791, 5.583, 15.973], [9.326, 2.009, 15.985], [7.394, 5.776, 17.847], [5.42, 2.509, 14.194], [9.993, 7.826, 20.33], [2.045, 8.843, 12.504], [2.517, 2.183, 19.131], [2.482, 9.923, 19.344], [1.661, 7.118, 18.175], [1.323, 6.038, 16.597], [0.771, 0.183, 13.75], [5.55, 4.208, 16.579]]}, "notes_on_the_results": {"known_limit": "Where our DFT code holds a lanthanide's 4f shell in the core, it uses pslibrary's PAW files with an added f projector. That projector was set by agreement with VASP, so a repeat in VASP isn't wholly independent. "}, "run_times": ["melt and quench of 2 cells with the learned potential PET-MAD, 64 runs (170 atoms): 2,063 to 6,745 s each on 4 vCPUs (AMD EPYC, Intel Xeon).", "r²SCAN relaxation in our DFT code, 128 runs (170 atoms): 132 to 729 s each on 16 vCPUs (AMD EPYC, Intel Xeon).", "HSE06 single point in our DFT code, 4 runs (170 atoms): 686 to 1,830 s each on 16 vCPUs (AMD EPYC, Intel Xeon)."]}